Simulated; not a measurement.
{"title": "H* + H* → H₂(g), at neighbouring atoms of two dimers in one row (Si–H and Si–H) on Si(001)-2×1, with one C atom just under the site", "sort": "recombinative desorption", "process": "epitaxy on Si from the vapour, or its doping, pretreatment or contamination", "equation": "H* + H* → H₂(g)", "surface": "Si(001)-2×1, with one C atom just under the site: rows of dimers, eight to a cell. It is clean but for the reacting site. The site is neighbouring atoms of two dimers in one row (Si and Si), which each bear H. In the equation, * marks a group on the surface.", "series": [{"series": "recombinative desorption, as a guest atom changes (reaction: H* + H* → H₂(g); crystal: Si; face: (001)-2×1; cover of the other sites: none; at neighbouring atoms of two dimers in one row (Si–H and Si–H))", "what_changes": "a guest atom", "here": "with one C atom just under the site"}, {"series": "recombinative desorption, as the site changes (reaction: H* + H* → H₂(g); crystal: Si; face: (001)-2×1; cover of the other sites: none; a guest atom: with one C atom just under the site)", "what_changes": "the site", "here": "at neighbouring atoms of two dimers in one row (Si–H and Si–H)"}, {"series": "recombinative desorption, as the reaction changes (crystal: Si; face: (001)-2×1; cover of the other sites: none; site: neighbouring atoms of two dimers in one row; a guest atom: with one C atom just under the site)", "what_changes": "the reaction", "here": "H* + H* → H₂(g), at neighbouring atoms of two dimers in one row (Si–H and Si–H)"}, {"series": "recombinative desorption, as the cover of the other sites changes (reaction: H* + H* → H₂(g); crystal: Si; face: (001)-2×1; a guest atom: with one C atom just under the site; at neighbouring atoms of two dimers in one row (Si–H and Si–H))", "what_changes": "the cover of the other sites", "here": "none"}], "method": {"slab": "The slab has 7 atomic layers, and was built at the bulk's r²SCAN+rVV10 lattice constants. Its lowest two layers are held, as is the underside's ending of H. The top's reconstruction and cover were chosen, and weren't tested against others. For this record DFT relaxed all but the 64 held atoms of the slab's 146 (Si₁₁₁CH₃₄), in a periodic cell of 15.37 by 15.37 Å at 90° (2.36 nm²) that is 25 Å high.", "dft": "Plane-wave PAW DFT in our DFT code, with a cutoff of 510 eV (around which the plane waves fade out), the single k-point (0.25, 0.25), Gaussian smearing of 0.02 eV and a dipole correction. Each gas is one molecule in a box, at the same cutoff. Structures were converged on r²SCAN+rVV10's own forces, to 0.03 eV/Å unless a doubt says otherwise, by our optimiser, in which a learned potential only chooses the next point. Each energy is then a single point with a search for lower electronic states, magnetic ones included. The values in HSE06-D3(BJ), rev-vdW-DF2 and RPBE are such single points on r²SCAN+rVV10's structures, and not those methods' own minima or saddles. RPBE has no dispersion term, so can put a state that dispersion binds, as it does a large adsorbed molecule, far too high.", "search": "Paths were searched with the potential PET-MAD (PET-MAD-S 1.6, learned from r²SCAN without spin), with D3(BJ) added. From 1 choice of reacting atoms it relaxed 96 poses with the bonds half made, tried to climb from 2 of them to saddles, and drove the bonds from 10 other starts, and found 12 paths, repeats included. One of the lowest paths was then tried in DFT. Each saddle has a negative curvature in DFT, and was followed down on both sides. A lower path, or another reaction altogether, may exist.", "zero_point_terms": "They are harmonic, from the vibrations of 9 atoms at and around the reacting bonds, with all the others held. Each is for r²SCAN+rVV10's own states, and needn't suit a method whose value is between others."}, "known_errors": ["This sort of step missed our check against measurements. Against 6 measured barriers to the desorption of H₂ from Si, Ge and diamond, and of HCl and HBr from Ge, with zero-point terms added and the lowest of our mechanisms for each, r²SCAN+rVV10 was off by 0.33 eV on average (15% of their mean size), and too high in 4. On the same structures the error was 0.34 eV (15%) in HSE06-D3(BJ), 0.43 eV (19%) in rev-vdW-DF2, 0.49 eV (21%) in RPBE. Of 8 differences over 0.3 eV between those cases, r²SCAN+rVV10 had the right sign in 8, and was off by 0.63 eV (39%) on average. Most of the references rest on desorption peaks with an assumed prefactor, and are uncertain by about 15%. The largest misses, on diamond, are each for one mechanism. ", "In 94 random steps of this kind, a second search with two to four times the tries found a path more than 0.1 eV lower, or one with no barrier, in 6, where barriers averaged 1.0 eV. Six slower ones hadn't ended, and neither search can find a mechanism that wasn't among its routes.", "On our structures, mostly of non-metals, VASP's single points repeated 133 of r²SCAN+rVV10's barriers to 0.008 eV on average (1% of their mean size), and 159 reaction energies to 0.012 eV (1%). A finer k-mesh moved such values by under 0.01 eV on average (under 1%), and by 0.17 eV at most.", "Energies are electronic ones, extrapolated to no smearing, with no zero-point, thermal or entropy terms and no spin–orbit coupling. They hold for this slab and coverage, and the slab's size wasn't varied for this case."], "doubts": ["Some of these results are doubtful; see the notes after them."], "reacting_bonds": {"site_and_mechanism": "the two groups join and leave", "bonds_to_form": ["H145–H146"], "bonds_to_break": ["Si11–H145", "Si15–H146"]}, "outcome": "One saddle was found on the path.", "values": [{"quantity": "barrier", "definition": "The energy of the saddle less that of the surface before the step.", "eV": {"r²SCAN+rVV10": 2.69, "HSE06-D3(BJ)": 2.72, "rev-vdW-DF2": 2.48, "RPBE": 2.52}, "agreement": "The slab's 3 methods with dispersion span 0.24 eV, or 9% of r²SCAN+rVV10's value.", "zero_point_term_to_add_eV": {"r²SCAN+rVV10": -0.15}}, {"quantity": "reverse barrier", "definition": "The energy of the saddle less that of the path's end.", "eV": {"r²SCAN+rVV10": 0.49, "HSE06-D3(BJ)": 0.52, "rev-vdW-DF2": 0.45, "RPBE": 0.53}, "agreement": "The slab's 3 methods with dispersion span 0.07 eV, or 14% of r²SCAN+rVV10's value.", "zero_point_term_to_add_eV": {"r²SCAN+rVV10": -0.02}}, {"quantity": "reaction energy", "definition": "The energy of the products apart less that of the surface before the step. It's negative where the step releases energy. The surface after is the lowest of 3 relaxed forms.", "eV": {"r²SCAN+rVV10": 2.24, "HSE06-D3(BJ)": 2.27}, "zero_point_term_to_add_eV": {"r²SCAN+rVV10": -0.17}}, {"quantity": "reaction energy before anything leaves", "definition": "The energy of the path's end less that of the surface before the step.", "eV": {"r²SCAN+rVV10": 2.21, "HSE06-D3(BJ)": 2.2, "rev-vdW-DF2": 2.03, "RPBE": 1.99}, "agreement": "The slab's 3 methods with dispersion agree on the sign, and span 0.18 eV, or 8% of r²SCAN+rVV10's value. RPBE, without dispersion, has the same sign as r²SCAN+rVV10.", "zero_point_term_to_add_eV": {"r²SCAN+rVV10": -0.14}}, {"quantity": "desorption energy of what leaves", "definition": "The energy of the products apart less that of the path's end. It includes the surface's relaxation afterwards, and no barrier to it was searched for.", "eV": {"r²SCAN+rVV10": 0.04, "HSE06-D3(BJ)": 0.07, "rev-vdW-DF2": 0.04, "RPBE": -0.03}, "agreement": "The slab's 3 methods with dispersion agree on the sign, and span 0.03 eV.", "zero_point_term_to_add_eV": {"r²SCAN+rVV10": -0.03}}], "rate_constants": {"about": "log₁₀ of rates in s⁻¹ over one saddle at one site, by harmonic transition-state theory. Each takes its method's energies, and r²SCAN+rVV10's quantum vibrations of the atoms that the zero-point terms cover, with those under 50 cm⁻¹ raised to that. The spread is that of the methods with dispersion. It isn't the whole error, since tunnelling, other paths, anharmonic motion and the other atoms' entropy are left out. None is given where a barrier is too low for the theory, or from a molecule that the method binds by under 3kT. They haven't been checked against measurements, and aren't rates of growth or etching.", "tables": [{"of": "From the surface before the step over the saddle.", "rates": [{"celsius": 400, "log10_per_second": {"r²SCAN+rVV10": -5.8, "HSE06-D3(BJ)": -6.0, "rev-vdW-DF2": -4.2, "RPBE": -4.5}, "spread_in_decades": 1.8}, {"celsius": 600, "log10_per_second": {"r²SCAN+rVV10": -1.4, "HSE06-D3(BJ)": -1.5, "rev-vdW-DF2": -0.1, "RPBE": -0.4}, "spread_in_decades": 1.4}, {"celsius": 800, "log10_per_second": {"r²SCAN+rVV10": 1.5, "HSE06-D3(BJ)": 1.3, "rev-vdW-DF2": 2.5, "RPBE": 2.3}, "spread_in_decades": 1.2}, {"celsius": 1000, "log10_per_second": {"r²SCAN+rVV10": 3.4, "HSE06-D3(BJ)": 3.3, "rev-vdW-DF2": 4.3, "RPBE": 4.1}, "spread_in_decades": 1.0}]}]}, "notes": ["HSE06-D3(BJ)'s values are less sure, since the program warned of the surface before the step, the saddle, the path's end and the surface after the step (dispersion reference change)."], "states": {"about": "All of these are r²SCAN+rVV10's, unless a key names another method. An atom's number is its place in the cell, and a bonded neighbour is any atom within about 1.3 times the sum of the covalent radii, which at a saddle can be a mere contact. Energies count from the surface before the step, with any arriving gas far away. An imaginary wavenumber is from DFT's curvature along a direction that the optimiser's model gave, so its size is a lower limit. Stiff vibrations are the harmonic ones above 1300 cm⁻¹, of the atoms around the reacting bonds alone. Bader's charges are left out where their basins were doubtful, and on a slab with covalent bonds between like atoms, where their signs can mislead. Löwdin's are on another scale, and are too positive by the electrons that their orbitals miss, as their mean shows. Atoms' moments are Hirshfeld's. A slab's gap and edges are those of the whole thin slab at its k-points, surface states and underside included, so they aren't the material's own. Those points omit Γ, so they can overstate even the slab's gap, and serve only to compare states. Where a molecule has no bound empty level, its LUMO is a state of its box. The dipole is the whole cell's, and is positive where its positive end is on top.", "in_order": [{"state": "the surface before the step", "is": "a minimum", "energy_eV": 0.0, "lengths_Å": {"H145–H146": 4.41, "Si11–H145": 1.49, "Si15–H146": 1.49}, "stiff_vibrations_per_cm": [2163, 2166], "bonded_neighbours_Å": {"Si11": "H145 1.49, C23 1.97, Si12 2.41, Si27 2.41", "Si15": "H146 1.49, Si16 2.40, Si27 2.40, Si31 2.40", "H145": "Si11 1.49", "H146": "Si15 1.49"}, "loewdin_charges_e": {"Si11": 0.42, "Si15": 0.17, "H145": -0.06, "H146": -0.04, "mean of all atoms": 0.04}, "moments_muB": {"cell": 0.0, "Si16": -0.56, "Si12": 0.53}, "gap_eV": {"r²SCAN+rVV10": 0.54, "HSE06-D3(BJ)": 0.88}, "band_edges_from_the_vacuum_eV": {"r²SCAN+rVV10": {"highest_filled": -5.17, "lowest_empty": -4.63}, "HSE06-D3(BJ)": {"highest_filled": -5.3, "lowest_empty": -4.42}}, "dipole_e_Å": -0.23}, {"state": "the path's start", "is": "a minimum", "energy_eV": 0.0, "lengths_Å": {"H145–H146": 4.4, "Si11–H145": 1.49, "Si15–H146": 1.49}}, {"state": "the saddle", "is": "a saddle", "energy_eV": 2.69, "lengths_Å": {"H145–H146": 0.99, "Si11–H145": 1.9}, "angles_deg": {"Si11–H145–H146": 131, "Si15–H146–H145": 138}, "imaginary_wavenumber_per_cm": 870, "bonded_neighbours_Å": {"Si11": "H145 1.90, C23 2.02, Si27 2.35, Si12 2.40", "Si15": "Si27 2.33, Si16 2.39, Si31 2.48", "H145": "H146 0.99, Si11 1.90", "H146": "H145 0.99"}, "loewdin_charges_e": {"Si11": 0.32, "Si15": 0.03, "H145": -0.01, "H146": 0.0, "mean of all atoms": 0.04}, "moments_muB": {"cell": 0.0, "Si16": -0.55, "Si12": 0.53}, "gap_eV": {"r²SCAN+rVV10": 0.5, "HSE06-D3(BJ)": 0.85}, "dipole_e_Å": -0.24}, {"state": "the path's end", "is": "a minimum", "energy_eV": 2.21, "lengths_Å": {"H145–H146": 0.74, "Si11–H145": 3.4, "Si15–H146": 3.32}, "stiff_vibrations_per_cm": [4376], "bonded_neighbours_Å": {"Si11": "C23 1.97, Si12 2.35, Si27 2.39", "Si15": "Si16 2.31, Si27 2.36, Si31 2.38", "H145": "H146 0.74", "H146": "H145 0.74"}, "loewdin_charges_e": {"Si11": 0.27, "Si15": 0.03, "H145": 0.03, "H146": 0.04, "mean of all atoms": 0.04}, "moments_muB": {"cell": 0.0, "Si11": -0.46, "Si12": 0.46, "Si16": -0.44, "Si15": 0.43}, "gap_eV": {"r²SCAN+rVV10": 0.52, "HSE06-D3(BJ)": 0.84}, "dipole_e_Å": -0.25}, {"state": "the surface after the step", "is": "a minimum", "bonded_neighbours_Å": {"Si11": "C23 1.97, Si12 2.34, Si27 2.38", "Si15": "Si16 2.31, Si27 2.36, Si31 2.38"}, "loewdin_charges_e": {"Si11": 0.27, "Si15": 0.03, "mean of all atoms": 0.04}, "moments_muB": {"cell": 0.0, "Si11": -0.47, "Si12": 0.46, "Si16": -0.44, "Si15": 0.44}, "gap_eV": {"r²SCAN+rVV10": 0.52, "HSE06-D3(BJ)": 0.85}, "band_edges_from_the_vacuum_eV": {"r²SCAN+rVV10": {"highest_filled": -5.18, "lowest_empty": -4.66}, "HSE06-D3(BJ)": {"highest_filled": -5.3, "lowest_empty": -4.45}}, "dipole_e_Å": -0.26}, {"state": "the leaving gas", "is": "a molecule of H₂", "lengths_Å": {"H145–H146": 0.74}, "stiff_vibrations_per_cm": [4425], "bonded_neighbours_Å": {"H145": "H146 0.74", "H146": "H145 0.74"}, "loewdin_charges_e": {"H145": 0.04, "H146": 0.04, "mean of all atoms": 0.04}, "homo_lumo_gap_eV": {"r²SCAN+rVV10": 10.91, "HSE06-D3(BJ)": 11.49}}]}, "structures": {"about": "Positions in Å of the reacting groups and the atoms that hold them, with the vacuum along +z. The slab is periodic in its plane, so two bonded atoms may be printed a cell apart. The minima and saddles are r²SCAN+rVV10's.", "the path's start": "Si11 8.29 7.31 14.61; Si12 10.68 7.60 14.82; Si15 8.32 11.46 14.98; Si16 10.72 11.50 14.95; C23 7.91 5.75 13.47; Si27 7.74 9.49 13.73; Si31 7.77 13.49 13.82; H145 7.66 7.08 15.94; H146 7.81 11.45 16.38", "the saddle": "Si11 8.33 7.54 14.54; Si12 10.71 7.64 14.80; Si15 8.32 11.22 14.96; Si16 10.70 11.43 14.93; C23 7.88 5.82 13.58; Si27 7.77 9.54 13.44; Si31 7.75 13.40 13.93; H145 7.95 8.68 16.02; H146 8.01 9.67 16.11", "the path's end": "Si11 8.34 7.32 14.54; Si12 10.67 7.58 14.78; Si15 8.39 11.48 14.81; Si16 10.69 11.51 14.91; C23 7.90 5.73 13.47; Si27 7.72 9.48 13.73; Si31 7.77 13.55 13.81; H145 8.43 8.94 17.53; H146 8.47 9.68 17.60"}, "notes_on_the_results": {"doubts": ["A further relaxation, which began with an unpaired electron on each lone dangling bond, lowered the surface before the step by 0.17 eV in r²SCAN+rVV10, and the values use that form. The way to it wasn't calculated, and any other state with two such bonds may be too high by about as much.", "In at least one state a bare dimer is flat, with opposed spins, where the clean face's are buckled. "]}, "run_times": ["relaxations with the learned potential PET-MAD and D3(BJ) (146 atoms): 94 s on 8 vCPUs (AMD EPYC).", "r²SCAN+rVV10 relaxation in our DFT code, with the learned potential PET-MAD choosing the steps, 7 runs (144 to 148 atoms): 65 to 391 s each on 16 vCPUs (AMD EPYC, Intel Xeon).", "r²SCAN+rVV10 single point in our DFT code, with a search for lower electronic states, 10 runs (144 to 146 atoms): 130 to 1,125 s each on 16 vCPUs (AMD EPYC, Intel Xeon).", "search for the step's paths with the learned potential PET-MAD and D3(BJ) (146 atoms): 1,070 s on 16 vCPUs (AMD EPYC).", "r²SCAN+rVV10 search for saddles and their ends in our DFT code, with the learned potential PET-MAD choosing the steps (146 atoms): 1,325 s on 16 vCPUs (AMD EPYC).", "r²SCAN+rVV10 relaxation of a molecule in our DFT code, with the learned potential PET-MAD choosing the steps (2 atoms): 12 s on 8 vCPUs (AMD EPYC).", "r²SCAN+rVV10 single point of a molecule in our DFT code, with a search for lower electronic states (2 atoms): 16 s on 8 vCPUs (AMD EPYC).", "rev-vdW-DF2 single point of a molecule in our DFT code, with a search for lower electronic states (2 atoms): 12 s on 8 vCPUs (AMD EPYC).", "RPBE single point of a molecule in our DFT code, with a search for lower electronic states (2 atoms): 7 s on 8 vCPUs (AMD EPYC).", "HSE06-D3(BJ) single point of a molecule in our DFT code, with a search for lower electronic states (2 atoms): 12 s on 8 vCPUs (AMD EPYC).", "rev-vdW-DF2 single point in our DFT code, with a search for lower electronic states (146 atoms): 118 s on 16 vCPUs (AMD EPYC).", "RPBE single point in our DFT code, with a search for lower electronic states (146 atoms): 162 s on 16 vCPUs (Intel Xeon).", "HSE06-D3(BJ) single point in our DFT code, with a search for lower electronic states (146 atoms): 525 s on 16 vCPUs (AMD EPYC).", "rev-vdW-DF2 single points on 3 structures in our DFT code, with a search for lower electronic states (146 atoms): 687 s on 16 vCPUs (AMD EPYC).", "RPBE single points on 3 structures in our DFT code, with a search for lower electronic states (146 atoms): 796 s on 16 vCPUs (AMD EPYC).", "HSE06-D3(BJ) single points on 3 structures in our DFT code, with a search for lower electronic states (146 atoms): 1,972 s on 16 vCPUs (AMD EPYC).", "r²SCAN+rVV10 force constants by finite differences in our DFT code, 4 runs (144 to 146 atoms): 1,518 to 4,558 s each on 16 vCPUs (AMD EPYC, Intel Xeon).", "r²SCAN+rVV10 force constants by finite differences in our DFT code (2 atoms): 25 s on 8 vCPUs (AMD EPYC)."]}